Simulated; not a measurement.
{"formula": "CsSm2CuS4", "space_group": "Cmcm", "property": "band gap", "method": {"name": "HSE06, without phonons or spin–orbit coupling", "program": "our DFT code", "known_error": "In our tests on 80 compounds of Cu or Ag, HSE06 missed the measured gap by 0.35 eV on average, and was usually too narrow."}, "notes": ["Real 4f levels can lie within the gap, and absorb light below it.", "Coordinates of k are in the reciprocal axes of the conventional cell.", "The remaining notes are on the crystal's structure and ground state.", "Sm is calculated as trivalent, with its 4f electrons held in the core, so their moment and levels are left out. Its PAW file is pslibrary's, regenerated with an added f projector that was set by agreement with VASP.", "Sm's empty 4f level may really lie below the conduction band, and narrow the gap."], "values": {"band_gap_eV": 1.84, "gap_type": "indirect", "valence_top_at": "zone-boundary point k = (0, 1, 0.5)", "conduction_bottom_at": "zone-boundary point k = (0, 1, 0)", "least_direct_gap_eV": 1.89, "least_direct_gap_at": "zone-boundary point k = (0, 1, 0)"}, "structure": {"cell": {"a": 4.043, "b": 14.181, "c": 13.928}, "sites": [["Cs", "4c", 0, 0.104, 0.25], ["Sm", "8f", 0, 0.3656, 0.0603], ["Cu", "4c", 0, 0.8316, 0.25], ["S", "4a", 0, 0, 0], ["S", "4c", 0, 0.417, 0.25], ["S", "8f", 0, 0.2577, 0.6093]], "relaxed_in": "r²SCAN+rVV10", "starting_structure": "a calculated one from the Alexandria database"}, "ground_state": {"method": "r²SCAN+rVV10", "program": "our DFT code", "energy_above_hull_meV_per_atom": 0, "band_gap_eV": 1.09, "magnetic_order_without_4f_moments": "none"}, "notes_on_the_results": {"notes": ["At their nearest, the two edges' k-points lie 0.23 Å⁻¹ apart."]}, "run_times": {"this_property": ["Our DFT code, HSE06 single point with band energies (16 atoms, 40 k-points, bands at 2 k-points): 2.2 min on 32 vCPUs (Intel Xeon)."]}}